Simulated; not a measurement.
{"formula": "PdCd2Ga", "space_group": "P6_3/mmc", "property": "orbital make-up of the electronic states", "method": {"name": "r²SCAN, with Löwdin's projections of the states", "program": "our DFT code", "known_error": "In our tests on 61 crystals, our DFT code and VASP agreed within 0.05 eV on a centre and 1 point on a share nine times in ten, but another choice of orbitals often changes a share by 10 to 60% of itself, and typically moves a centre by 0.1 eV, or by 0.3 for an early metal's d and 0.7 for a metal's p."}, "notes": ["Our DFT code projects the states on free atoms' orbitals, made orthogonal by Löwdin's method, and our own script averages over energy, so counts and shares are approximate.", "A shell's centre is the mean energy of the middle 80% of its filled states, over all its element's atoms, and its marks are the means around their 10% and 90% points. Its count includes its share of the bonds, so a formally empty shell has one too.", "In our tests against measurement (in arXiv:1505.05245 and arXiv:2007.11150), r²SCAN put the d states of Zn and Cd 1.6 to 3.2 eV too high.", "Energies are from the Fermi level, and states are counted down to −12 eV, or −17 for Cd 4d, Ga 4s and Ga 4p. A shell may have gaps between its marks, so its centre is a mean and needn't be a level. Weight in a distant band can pull a mark far out, and the centre too.", "Densities of states are of both spins, and are converged to about 5%, except beside narrow peaks and in dips. Those at the Fermi level are averaged over about 0.1 eV, so beside a steep edge they take in its tail.", "The rest of the states lies in shells that aren't named, such as most elements' outer s, or in no orbital, as between the atoms. Most metals' empty p shells aren't projected on, so their neighbours' counts and shares take in part of that weight."], "structure": {"cell": {"a": 4.401, "c": 8.81}, "sites": [["Pd", "2c", "1/3", "2/3", 0.25], ["Cd", "4f", "1/3", "2/3", 0.5777], ["Ga", "2b", 0, 0, 0.25]], "relaxed_in": "r²SCAN", "starting_structure": "a calculated one from the Alexandria database"}, "values": {"filled_shells": {"Pd 4d": {"electrons_per_atom": 9.4, "centre_eV": -3.6, "lower_mark_eV": -5.0, "upper_mark_eV": -2.3}, "Cd 4d": {"electrons_per_atom": 10.0, "centre_eV": -9.36, "lower_mark_eV": -9.9, "upper_mark_eV": -8.8}, "Ga 4s": {"electrons_per_atom": 1.5, "centre_eV": -6.48, "lower_mark_eV": -9.7, "upper_mark_eV": -1.7}, "Ga 4p": {"electrons_per_atom": 2.8, "centre_eV": -3.15, "lower_mark_eV": -7.1, "upper_mark_eV": -0.5}}, "states_at_the_fermi_level_per_eV_per_atom": 0.23, "mean_states_per_eV_per_atom_in_ranges_from_the_fermi_level": {"−1.5 to 0 eV": 0.35, "−0.3 to 0 eV": 0.24, "0 to 0.3 eV": 0.2, "0 to 1.5 eV": 0.25}, "shares_at_the_fermi_level_percent": {"Ga 4p": 52, "Pd 4d": 13, "Ga 4s": 7, "Cd 4d": 2, "the rest": 26}, "states_at_the_fermi_level_per_eV_per_atom_of_its_element": {"Pd 4d": 0.12, "Cd 4d": 0.007, "Ga 4s": 0.062, "Ga 4p": 0.47}}, "ground_state": {"method": "r²SCAN", "program": "our DFT code", "energy_above_hull_meV_per_atom": 2, "magnetic_order": "none"}, "notes_on_the_results": {"notes": ["Within 1.5 eV of the Fermi level the density of states, per eV and atom and averaged over about 0.1 eV, is highest (0.43) at −1.30 eV. Within 1.5 eV of the Fermi level it is lowest (0.18) at +0.75 eV."]}, "run_times": {"this_property": ["Our DFT code, r²SCAN single point with density of states (8 atoms, 324 k-points, 2,312-point k-mesh for the density of states): 44 s on 4 vCPUs (Intel Xeon)."]}}